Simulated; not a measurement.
{"series": "Metals through monolayer 1H-WS₂ with no defect", "what_changes": "the metal", "about": "These values are gathered from the members' own records, and the series may have further members that aren't given here. A pair of members is compared in the methods that have both. The methods disagree on it if two put it in opposite orders, each by more than any stated margin, and it's otherwise too close to tell if one is within that margin. Signs are counted likewise. A percentage is null where the mean size is within the margin. Agreement between methods doesn't show that they're right.", "quantities": [{"quantity": "the barrier for one neutral atom to pass through, from where it lands on the upper face (0 where it falls into the opening; a low one can hide a deep trap, as it leaves out the energy to get away), in eV", "methods_and_checks": ["Plane-wave PAW DFT in our DFT code, on a neutral, free-standing sheet. r²SCAN+rVV10 (in TaS₂ and NbS₂, rev-vdW-DF2) relaxed the minima and paths, which the learned potential PET-MAD-S 1.6 proposed, and the other functionals are single points at its structures. The barriers are unchecked, as we found no measured one for a metal's passage through a known opening. Against related measurements, mostly on supported sheets or bulk crystals, r²SCAN+rVV10 missed two of our marks. Taking a top under the free atom's energy plus 0.3 eV as passable, it gave 4 of 5 reported outcomes (3 of them inferred with DFT's help), but not the only one that was blocked, Au at bilayer silica. For K on graphene it gave a binding 46% (0.46 eV) stronger, and a height just over 7% lower, than those on graphite, against marks of 25% and 7%. It met our marks on 6 bond lengths in graphene's holes (1.2% off on average; 4 are EXAFS fits of N-doped carbon powders) and on adatoms' sites and magnetism (5 of 6 right, but not Co's site). The search can miss a lower path or minimum. A second one, with other random starts and twice the effort, moved 5 of 58 random cases' barriers by over 0.1 eV: one down by 0.4 eV (53%), and four up by 8 to 14%. Another learned potential led DFT to a barrier over 0.1 eV lower in 2 of 27 (by 4 to 5%), and to such a deeper minimum in 1 of 28 (by 7% of its binding). Cells about twice as large moved 10 barriers by 0.05 eV on average (1.5% of their mean, but 45% of the smallest), and their binding energies by up to 7%, though the cases that depend most on the k-mesh weren't among them. In 4 cases VASP, on the same structures, differed by up to 0.02 eV in the barrier (at most 8%) and up to 0.13 eV in the binding energy (29% of that one)."], "members": [{"member": "Li", "r²SCAN+rVV10": 4.67, "HSE06+rVV10": 4.49, "rev-vdW-DF2": 4.75, "RPBE": 4.69}, {"member": "Na", "r²SCAN+rVV10": 8.87, "HSE06+rVV10": 8.84, "rev-vdW-DF2": 8.79, "RPBE": 9.02}, {"member": "Al", "r²SCAN+rVV10": 4.2, "HSE06+rVV10": 4.04, "rev-vdW-DF2": 4.56, "RPBE": 4.59}, {"member": "K", "r²SCAN+rVV10": 11.66, "HSE06+rVV10": 11.51, "rev-vdW-DF2": 11.32, "RPBE": 11.95}, {"member": "Ca", "note": "In r²SCAN+rVV10 the cell's moment is 2 μB at the upper landing and 0 at the top, so the barrier assumes that the spin changes freely on the way.", "r²SCAN+rVV10": 7.34, "HSE06+rVV10": 7.23, "rev-vdW-DF2": 7.22, "RPBE": 7.68}, {"member": "Sc", "note": "In r²SCAN+rVV10 the cell's moment is 3 μB at the upper landing and 1 at the top, so the barrier assumes that the spin changes freely on the way.", "r²SCAN+rVV10": 3.88, "HSE06+rVV10": 3.46, "rev-vdW-DF2": 3.99, "RPBE": 4.36}, {"member": "Ti", "note": "A trap lies on the path, out of which the atom has to climb about 3.7 eV in r²SCAN+rVV10, more than the barrier from above. In r²SCAN+rVV10 the cell's moment is 4 μB at the upper landing and 0 at the top, so the barrier assumes that the spin changes freely on the way.", "r²SCAN+rVV10": 2.96, "HSE06+rVV10": 2.72, "rev-vdW-DF2": 2.82, "RPBE": 3.27}, {"member": "V", "note": "In r²SCAN+rVV10 the cell's moment is 5 μB at the upper landing and 1 at the top, so the barrier assumes that the spin changes freely on the way.", "r²SCAN+rVV10": 3.14, "HSE06+rVV10": 3.25, "rev-vdW-DF2": 2.79, "RPBE": 3.17}, {"member": "Cr", "note": "In r²SCAN+rVV10 the cell's moment is 6 μB at the upper landing and 0 at the top, so the barrier assumes that the spin changes freely on the way.", "r²SCAN+rVV10": 3.64, "HSE06+rVV10": 4.26, "rev-vdW-DF2": 2.76, "RPBE": 3.31}, {"member": "Mn", "note": "In r²SCAN+rVV10 the cell's moment is 5 μB at the upper landing and 3 at the top, so the barrier assumes that the spin changes freely on the way.", "r²SCAN+rVV10": 2.71, "HSE06+rVV10": 3.36, "rev-vdW-DF2": 1.93, "RPBE": 2.49}, {"member": "Fe", "r²SCAN+rVV10": 2.61, "HSE06+rVV10": 2.62, "rev-vdW-DF2": 2.57, "RPBE": 2.96}, {"member": "Co", "r²SCAN+rVV10": 3.13, "HSE06+rVV10": 3.33, "rev-vdW-DF2": 2.97, "RPBE": 3.36}, {"member": "Ni", "r²SCAN+rVV10": 3.83, "HSE06+rVV10": 3.84, "rev-vdW-DF2": 3.88, "RPBE": 4.21}, {"member": "Cu", "r²SCAN+rVV10": 4.47, "HSE06+rVV10": 4.62, "rev-vdW-DF2": 4.66, "RPBE": 5.04}, {"member": "Zn", "r²SCAN+rVV10": 6.22, "HSE06+rVV10": 6.33, "rev-vdW-DF2": 6.76, "RPBE": 7.26}, {"member": "Ga", "r²SCAN+rVV10": 5.61, "HSE06+rVV10": 5.56, "rev-vdW-DF2": 5.87, "RPBE": 6.06}, {"member": "Sr", "note": "In r²SCAN+rVV10 the cell's moment is 2 μB at the upper landing and 0 at the top, so the barrier assumes that the spin changes freely on the way.", "r²SCAN+rVV10": 8.24, "HSE06+rVV10": 8.83, "rev-vdW-DF2": 7.84, "RPBE": 7.47}, {"member": "Y", "note": "In r²SCAN+rVV10 the cell's moment is 3 μB at the upper landing and 1 at the top, so the barrier assumes that the spin changes freely on the way.", "r²SCAN+rVV10": 5.4, "HSE06+rVV10": 4.9, "rev-vdW-DF2": 5.47, "RPBE": 5.95}, {"member": "Zr", "note": "In r²SCAN+rVV10 the cell's moment is 4 μB at the upper landing and 0 at the top, so the barrier assumes that the spin changes freely on the way.", "r²SCAN+rVV10": 3.55, "HSE06+rVV10": 3.14, "rev-vdW-DF2": 3.48, "RPBE": 3.91}, {"member": "Nb", "note": "A trap lies on the path, out of which the atom has to climb about 4.5 eV in r²SCAN+rVV10, more than the barrier from above. In r²SCAN+rVV10 the cell's moment is 5 μB at the upper landing and 1 at the top, so the barrier assumes that the spin changes freely on the way.", "r²SCAN+rVV10": 2.94, "HSE06+rVV10": 2.56, "rev-vdW-DF2": 2.78, "RPBE": 3.34}, {"member": "Mo", "note": "In r²SCAN+rVV10 the cell's moment is 6 μB at the upper landing and 0 at the top, so the barrier assumes that the spin changes freely on the way.", "r²SCAN+rVV10": 3.12, "HSE06+rVV10": 2.86, "rev-vdW-DF2": 2.4, "RPBE": 3.23}, {"member": "Ru", "note": "In r²SCAN+rVV10 the cell's moment is 2 μB at the upper landing and 0 at the top, so the barrier assumes that the spin changes freely on the way.", "r²SCAN+rVV10": 4.1, "HSE06+rVV10": 4.0, "rev-vdW-DF2": 3.89, "RPBE": 4.42}, {"member": "Rh", "r²SCAN+rVV10": 4.67, "HSE06+rVV10": 4.65, "rev-vdW-DF2": 4.63, "RPBE": 5.12}, {"member": "Ag", "r²SCAN+rVV10": 7.3, "HSE06+rVV10": 7.22, "rev-vdW-DF2": 7.4, "RPBE": 8.09}, {"member": "Cd", "r²SCAN+rVV10": 8.61, "HSE06+rVV10": 8.41, "rev-vdW-DF2": 8.95, "RPBE": 9.7}, {"member": "Sn", "note": "In r²SCAN+rVV10 the cell's moment is 2 μB at the upper landing and 0 at the top, so the barrier assumes that the spin changes freely on the way.", "r²SCAN+rVV10": 7.28, "HSE06+rVV10": 6.88, "rev-vdW-DF2": 7.25, "RPBE": 7.71}, {"member": "Sb", "note": "In r²SCAN+rVV10 the cell's moment is 3 μB at the upper landing and 1 at the top, so the barrier assumes that the spin changes freely on the way.", "r²SCAN+rVV10": 8.04, "HSE06+rVV10": 7.58, "rev-vdW-DF2": 7.7, "RPBE": 8.48}, {"member": "Cs", "r²SCAN+rVV10": 15.33, "HSE06+rVV10": 14.72, "rev-vdW-DF2": 14.74, "RPBE": 15.53}, {"member": "Hf", "note": "A trap lies on the path, out of which the atom has to climb about 4.7 eV in r²SCAN+rVV10, more than the barrier from above. In r²SCAN+rVV10 the cell's moment is 4 μB at the upper landing and 0 at the top, so the barrier assumes that the spin changes freely on the way.", "r²SCAN+rVV10": 3.27, "HSE06+rVV10": 3.09, "rev-vdW-DF2": 3.25, "RPBE": 3.57}, {"member": "Ta", "note": "A trap lies on the path, out of which the atom has to climb about 4.5 eV in r²SCAN+rVV10, more than the barrier from above. In r²SCAN+rVV10 the cell's moment is 5 μB at the upper landing and 1 at the top, so the barrier assumes that the spin changes freely on the way.", "r²SCAN+rVV10": 1.95, "HSE06+rVV10": 1.57, "rev-vdW-DF2": 1.89, "RPBE": 2.37}, {"member": "W", "note": "A trap lies on the path, out of which the atom has to climb about 4.8 eV in r²SCAN+rVV10, more than the barrier from above. In r²SCAN+rVV10 the cell's moment is 6 μB at the upper landing and 0 at the top, so the barrier assumes that the spin changes freely on the way.", "r²SCAN+rVV10": 2.28, "HSE06+rVV10": 2.18, "rev-vdW-DF2": 1.77, "RPBE": 2.31}, {"member": "Re", "note": "A trap lies on the path, out of which the atom has to climb about 2.3 eV in r²SCAN+rVV10, more than the barrier from above. In r²SCAN+rVV10 the cell's moment is 3 μB at the upper landing and 1 at the top, so the barrier assumes that the spin changes freely on the way.", "r²SCAN+rVV10": 2.15, "HSE06+rVV10": 1.85, "rev-vdW-DF2": 2.18, "RPBE": 2.61}, {"member": "Ir", "r²SCAN+rVV10": 3.71, "HSE06+rVV10": 3.54, "rev-vdW-DF2": 3.78, "RPBE": 4.22}, {"member": "Au", "r²SCAN+rVV10": 7.14, "HSE06+rVV10": 6.88, "rev-vdW-DF2": 7.22, "RPBE": 7.98}, {"member": "Pb", "note": "In r²SCAN+rVV10 the cell's moment is 2 μB at the upper landing and 0 at the top, so the barrier assumes that the spin changes freely on the way.", "r²SCAN+rVV10": 8.29, "HSE06+rVV10": 7.87, "rev-vdW-DF2": 8.11, "RPBE": 8.69}, {"member": "Bi", "note": "In r²SCAN+rVV10 the cell's moment is 3 μB at the upper landing and 1 at the top, so the barrier assumes that the spin changes freely on the way.", "r²SCAN+rVV10": 9.06, "HSE06+rVV10": 8.51, "rev-vdW-DF2": 8.56, "RPBE": 9.4}], "agreement": {"margin": 0.1, "all methods": {"on_each_member's_sign": {"agree": 36, "disagree": 0}, "on_each_pair's_order": {"agree": 558, "disagree": 42, "too_close_to_tell": 30}}, "HSE06+rVV10 against r²SCAN+rVV10": {"on_each_member's_sign": {"agree": 36, "disagree": 0}, "on_each_pair's_order": {"agree": 588, "disagree": 18, "too_close_to_tell": 24}, "mean_difference": -0.13, "mean_absolute_difference_as_percent_of_the_mean_size": 4.9, "mean_absolute_difference_in_changes_between_members_as_percent_of_their_mean_size": 10.4}, "rev-vdW-DF2 against r²SCAN+rVV10": {"on_each_member's_sign": {"agree": 36, "disagree": 0}, "on_each_pair's_order": {"agree": 590, "disagree": 11, "too_close_to_tell": 29}, "mean_difference": -0.123, "mean_absolute_difference_as_percent_of_the_mean_size": 4.6, "mean_absolute_difference_in_changes_between_members_as_percent_of_their_mean_size": 11.2}, "RPBE against r²SCAN+rVV10": {"on_each_member's_sign": {"agree": 36, "disagree": 0}, "on_each_pair's_order": {"agree": 588, "disagree": 15, "too_close_to_tell": 27}, "mean_difference": 0.338, "mean_absolute_difference_as_percent_of_the_mean_size": 7.6, "mean_absolute_difference_in_changes_between_members_as_percent_of_their_mean_size": 11.2}}}, {"quantity": "the atom's binding energy in the deepest minimum that was found at the opening with the sheet's atoms in their places, from the free atom (positive where it binds), in eV", "methods_and_checks": ["Plane-wave PAW DFT in our DFT code, on a neutral, free-standing sheet. r²SCAN+rVV10 (in TaS₂ and NbS₂, rev-vdW-DF2) relaxed the minima and paths, which the learned potential PET-MAD-S 1.6 proposed, and the other functionals are single points at its structures. The barriers are unchecked, as we found no measured one for a metal's passage through a known opening. Against related measurements, mostly on supported sheets or bulk crystals, r²SCAN+rVV10 missed two of our marks. Taking a top under the free atom's energy plus 0.3 eV as passable, it gave 4 of 5 reported outcomes (3 of them inferred with DFT's help), but not the only one that was blocked, Au at bilayer silica. For K on graphene it gave a binding 46% (0.46 eV) stronger, and a height just over 7% lower, than those on graphite, against marks of 25% and 7%. It met our marks on 6 bond lengths in graphene's holes (1.2% off on average; 4 are EXAFS fits of N-doped carbon powders) and on adatoms' sites and magnetism (5 of 6 right, but not Co's site). The search can miss a lower path or minimum. A second one, with other random starts and twice the effort, moved 5 of 58 random cases' barriers by over 0.1 eV: one down by 0.4 eV (53%), and four up by 8 to 14%. Another learned potential led DFT to a barrier over 0.1 eV lower in 2 of 27 (by 4 to 5%), and to such a deeper minimum in 1 of 28 (by 7% of its binding). Cells about twice as large moved 10 barriers by 0.05 eV on average (1.5% of their mean, but 45% of the smallest), and their binding energies by up to 7%, though the cases that depend most on the k-mesh weren't among them. In 4 cases VASP, on the same structures, differed by up to 0.02 eV in the barrier (at most 8%) and up to 0.13 eV in the binding energy (29% of that one)."], "members": [{"member": "Li", "r²SCAN+rVV10": 1.45, "HSE06+rVV10": 1.42, "rev-vdW-DF2": 1.29, "RPBE": 0.95}, {"member": "Na", "r²SCAN+rVV10": 1.05, "HSE06+rVV10": 0.96, "rev-vdW-DF2": 0.76, "RPBE": 0.41}, {"member": "Al", "r²SCAN+rVV10": 1.08, "HSE06+rVV10": 1.16, "rev-vdW-DF2": 1.04, "RPBE": 0.51}, {"member": "K", "r²SCAN+rVV10": 1.48, "HSE06+rVV10": 1.4, "rev-vdW-DF2": 1.18, "RPBE": 0.75}, {"member": "Ca", "r²SCAN+rVV10": 1.22, "HSE06+rVV10": 0.96, "rev-vdW-DF2": 0.86, "RPBE": 0.25}, {"member": "Sc", "r²SCAN+rVV10": 1.87, "HSE06+rVV10": 1.43, "rev-vdW-DF2": 1.81, "RPBE": 1.18}, {"member": "Ti", "note": "In r²SCAN+rVV10 a minimum with an atom of the sheet out of its place lies 0.82 eV deeper.", "r²SCAN+rVV10": 1.87, "HSE06+rVV10": 1.65, "rev-vdW-DF2": 2.16, "RPBE": 1.54}, {"member": "V", "note": "In r²SCAN+rVV10 a minimum with an atom of the sheet out of its place lies 0.05 eV deeper.", "r²SCAN+rVV10": 1.94, "HSE06+rVV10": 1.52, "rev-vdW-DF2": 2.2, "RPBE": 1.55}, {"member": "Cr", "r²SCAN+rVV10": 1.04, "HSE06+rVV10": 0.83, "rev-vdW-DF2": 1.08, "RPBE": 0.54}, {"member": "Mn", "r²SCAN+rVV10": 0.63, "HSE06+rVV10": 0.33, "rev-vdW-DF2": 0.44, "RPBE": -0.05}, {"member": "Fe", "r²SCAN+rVV10": 1.65, "HSE06+rVV10": 0.63, "rev-vdW-DF2": 1.95, "RPBE": 1.21}, {"member": "Co", "r²SCAN+rVV10": 2.15, "HSE06+rVV10": 1.14, "rev-vdW-DF2": 2.5, "RPBE": 1.71}, {"member": "Ni", "r²SCAN+rVV10": 2.99, "HSE06+rVV10": 2.08, "rev-vdW-DF2": 3.16, "RPBE": 2.37}, {"member": "Cu", "r²SCAN+rVV10": 1.45, "HSE06+rVV10": 0.96, "rev-vdW-DF2": 1.11, "RPBE": 0.54}, {"member": "Zn", "r²SCAN+rVV10": 0.17, "HSE06+rVV10": 0.19, "rev-vdW-DF2": 0.14, "RPBE": -0.13}, {"member": "Ga", "r²SCAN+rVV10": 0.96, "HSE06+rVV10": 1.0, "rev-vdW-DF2": 0.89, "RPBE": 0.3}, {"member": "Sr", "r²SCAN+rVV10": 1.25, "HSE06+rVV10": 1.04, "rev-vdW-DF2": 0.85, "RPBE": 0.23}, {"member": "Y", "r²SCAN+rVV10": 1.98, "HSE06+rVV10": 1.84, "rev-vdW-DF2": 1.93, "RPBE": 1.23}, {"member": "Zr", "r²SCAN+rVV10": 2.22, "HSE06+rVV10": 2.35, "rev-vdW-DF2": 2.5, "RPBE": 1.76}, {"member": "Nb", "note": "In r²SCAN+rVV10 a minimum with an atom of the sheet out of its place lies 1.63 eV deeper.", "r²SCAN+rVV10": 2.07, "HSE06+rVV10": 2.1, "rev-vdW-DF2": 2.42, "RPBE": 1.6}, {"member": "Mo", "note": "In r²SCAN+rVV10 a minimum with an atom of the sheet out of its place lies 1.32 eV deeper.", "r²SCAN+rVV10": 0.81, "HSE06+rVV10": 0.79, "rev-vdW-DF2": 0.98, "RPBE": 0.31}, {"member": "Ru", "r²SCAN+rVV10": 2.53, "HSE06+rVV10": 2.23, "rev-vdW-DF2": 2.87, "RPBE": 1.93}, {"member": "Rh", "r²SCAN+rVV10": 2.67, "HSE06+rVV10": 2.38, "rev-vdW-DF2": 2.99, "RPBE": 2.05}, {"member": "Ag", "r²SCAN+rVV10": 0.7, "HSE06+rVV10": 0.57, "rev-vdW-DF2": 0.58, "RPBE": 0.03}, {"member": "Cd", "r²SCAN+rVV10": 0.21, "HSE06+rVV10": 0.22, "rev-vdW-DF2": 0.16, "RPBE": -0.15}, {"member": "Sn", "r²SCAN+rVV10": 1.01, "HSE06+rVV10": 0.99, "rev-vdW-DF2": 1.03, "RPBE": 0.47}, {"member": "Sb", "r²SCAN+rVV10": 0.23, "HSE06+rVV10": 0.28, "rev-vdW-DF2": 0.28, "RPBE": -0.09}, {"member": "Cs", "r²SCAN+rVV10": 1.72, "HSE06+rVV10": 1.67, "rev-vdW-DF2": 1.4, "RPBE": 0.91}, {"member": "Hf", "note": "In r²SCAN+rVV10 a minimum with an atom of the sheet out of its place lies 2.09 eV deeper.", "r²SCAN+rVV10": 2.17, "HSE06+rVV10": 1.99, "rev-vdW-DF2": 2.02, "RPBE": 1.33}, {"member": "Ta", "note": "In r²SCAN+rVV10 a minimum with an atom of the sheet out of its place lies 1.98 eV deeper.", "r²SCAN+rVV10": 2.94, "HSE06+rVV10": 2.88, "rev-vdW-DF2": 3.01, "RPBE": 2.11}, {"member": "W", "note": "In r²SCAN+rVV10 a minimum with an atom of the sheet out of its place lies 1.45 eV deeper.", "r²SCAN+rVV10": 2.54, "HSE06+rVV10": 2.51, "rev-vdW-DF2": 3.14, "RPBE": 1.94}, {"member": "Re", "note": "In r²SCAN+rVV10 a minimum with an atom of the sheet out of its place lies 1.6 eV deeper.", "r²SCAN+rVV10": 1.33, "HSE06+rVV10": 1.05, "rev-vdW-DF2": 1.65, "RPBE": 0.54}, {"member": "Ir", "r²SCAN+rVV10": 2.81, "HSE06+rVV10": 2.69, "rev-vdW-DF2": 3.08, "RPBE": 2.06}, {"member": "Au", "r²SCAN+rVV10": 0.97, "HSE06+rVV10": 0.73, "rev-vdW-DF2": 0.82, "RPBE": 0.25}, {"member": "Pb", "r²SCAN+rVV10": 0.95, "HSE06+rVV10": 0.94, "rev-vdW-DF2": 0.99, "RPBE": 0.43}, {"member": "Bi", "r²SCAN+rVV10": 0.28, "HSE06+rVV10": 0.32, "rev-vdW-DF2": 0.33, "RPBE": -0.07}], "agreement": {"margin": 0.1, "all methods": {"on_each_member's_sign": {"agree": 30, "too_close_to_tell": 4}, "on_each_pair's_order": {"agree": 481, "disagree": 63, "too_close_to_tell": 86}}, "HSE06+rVV10 against r²SCAN+rVV10": {"on_each_member's_sign": {"agree": 36, "disagree": 0}, "on_each_pair's_order": {"agree": 520, "disagree": 33, "too_close_to_tell": 77}, "mean_difference": -0.199, "mean_absolute_difference_as_percent_of_the_mean_size": 14.6, "mean_absolute_difference_in_changes_between_members_as_percent_of_their_mean_size": 31.0}, "rev-vdW-DF2 against r²SCAN+rVV10": {"on_each_member's_sign": {"agree": 36, "disagree": 0}, "on_each_pair's_order": {"agree": 540, "disagree": 22, "too_close_to_tell": 68}, "mean_difference": 0.0336, "mean_absolute_difference_as_percent_of_the_mean_size": 13.6, "mean_absolute_difference_in_changes_between_members_as_percent_of_their_mean_size": 31.0}, "RPBE against r²SCAN+rVV10": {"on_each_member's_sign": {"agree": 30, "too_close_to_tell": 4}, "on_each_pair's_order": {"agree": 542, "disagree": 13, "too_close_to_tell": 75}, "mean_difference": -0.608, "mean_absolute_difference_as_percent_of_the_mean_size": 40.2, "mean_absolute_difference_in_changes_between_members_as_percent_of_their_mean_size": 23.5}}}]}